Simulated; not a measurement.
{"formula": "Mg5ZnO6", "space_group": "C2/m", "property": "point defect", "of": {"defect": "O vacancy", "site": ["O", "8j", 0.2472, 0.1687, 0.2479]}, "method": {"name": "DD-RSH-CAM supercell at one k-point, with the atoms held where r²SCAN left them after a search in PBEsol, and corrected for its size", "program": "VASP 6.6.1, with our DFT code for the band gap and the permittivities, and pydefect 0.10.1 for the correction", "known_error": "Seven anion vacancies' levels were 0.2 eV from measured ones on average."}, "notes": ["In our tests on nine oxides of Zn, Cd or main-group metals, DD-RSH-CAM's gap was always wider than the measured one, by 0.7 eV on average. So this gap may be too wide, and levels may lie nearer one edge or both than is given.", "The remaining notes are on the crystal's structure and ground state.", "The gap in r²SCAN is typically 20 to 30% too narrow, by our tests."], "caution": "Some of these results are doubtful; see the notes after them.", "structure": {"cell": {"a": 5.164, "b": 8.94, "c": 5.163, "beta": 109.51}, "sites": [["Mg", "2a", 0, 0, 0], ["Mg", "4g", 0, 0.3346, 0], ["Mg", "4h", 0, 0.1669, 0.5], ["Zn", "2d", 0, 0.5, 0.5], ["O", "4i", 0.2467, 0, 0.7535], ["O", "8j", 0.2472, 0.1687, 0.2479]], "relaxed_in": "r²SCAN", "starting_structure": "a calculated one from the Alexandria database"}, "values": {"host_band_gap_eV": 7.44, "stable_charges": [2, 1, 0], "further_charges_may_be_stable": true, "transition_levels": [{"charges": "+2/+1", "above_valence_band_eV": 3.74, "below_conduction_band_eV": 3.7}, {"charges": "+1/0", "above_valence_band_eV": 4.55, "below_conduction_band_eV": 2.88}]}, "ground_state": {"method": "r²SCAN", "program": "our DFT code", "energy_above_hull_meV_per_atom": 15, "magnetic_order": "none"}, "notes_on_the_results": {"notes": ["Charges from +2 to 0 were calculated, in a supercell of 96 atoms whose images lie 10.3 Å apart. There, at one mean-value k-point, away from Γ, VASP relaxed seven defect structures with PBEsol, and then, with r²SCAN, the best at each charge that the defect held. A relaxation stops, often at its first step in the second functional, once it is predicted to gain under 4 meV more in the first or 8 meV in the second, and that gain is counted. One that runs out of steps may have up to 50 meV left. The size correction (after Kumagai and Oba) uses a static permittivity of 11.3 to 11.4 by axis. Of two sites it is on the one that is lowest at a charge of +2, by 0.19 eV in PBEsol. Its other charges were started only there, and on another site its levels may differ.", "VASP then ran DD-RSH-CAM on three of the defect's structures and on the perfect cell, with the atoms held. Those are the states that were stable in r²SCAN or might become so, and the hybrid hasn't tested any other charge. The valence-band top is the perfect cell's highest level, moved by r²SCAN's step from its k-point to the true top, and the gap of 7.4 eV is DD-RSH-CAM's by our DFT code. DD-RSH-CAM's share of exact exchange falls from 100% at short range to 31% at long range, which is the inverse of the crystal's electronic permittivity, and is half way between at 0.3 Å.", "As the Fermi level rises through the gap, the defect's charge goes from +2 to +1, then 0. (+2/+1) lies 3.74 eV above the valence-band top and 3.70 eV below the conduction-band bottom. (+1/0) lies 4.55 eV above the valence-band top and 2.88 eV below the conduction-band bottom. No negative state was found to be stable in the gap.", "Counting from the valence-band top, the study from r²SCAN's energies, in HSE06's gap of 5.5 eV, has (+2/+1) at 2.53 eV; (+1/0) at 3.22 eV. That puts (+2/+1) 2.97 eV and (+1/0) 2.28 eV below HSE06's conduction-band bottom.", "At a charge of +2, its 5 nearest Mg (at first 2.10 Å away) move about 0.2 Å outwards, and its nearest Zn (at first 2.13 Å away) moves about 0.15 Å outwards. At a charge of +1, with one unpaired electron and 44% of the atoms' spin on one Zn and four O, its 5 nearest Mg (at first 2.10 Å away) move about 0.1 Å outwards, and its nearest Zn (at first 2.13 Å away) moves by under 0.05 Å on average. At a charge of 0, its 5 nearest Mg (at first 2.10 Å away) move about 0.05 Å outwards, and its nearest Zn (at first 2.13 Å away) moves about 0.45 Å inwards.", "No run was made at a negative charge, since the search stops where PBEsol shows no level of the defect's own for more electrons, so such a state isn't ruled out."]}, "run_times": {"this_property": ["Our DFT code, r²SCAN DFPT permittivity and Born charges with their ground state (12 atoms, 84 k-points, further k-points of its own for the field's response): 10 s on 16 vCPUs (AMD EPYC).", "Our DFT code, RPA@r²SCAN dielectric matrix at one q-point with its ground state (12 atoms, 5 k-points, 1,008 empty bands, 150 eV screening cutoff): 6 s on 16 vCPUs (AMD EPYC).", "Our DFT code, DD-RSH-CAM single point (12 atoms, 60 k-points): 23 s on 16 vCPUs (AMD EPYC).", "Our DFT code, DD-RSH-CAM's screened stand-in single point with band energies (12 atoms, 60 k-points, bands at 2 k-points): 42 s on 16 vCPUs (AMD EPYC).", "Our DFT code, r²SCAN single point (12 atoms, 84 k-points): 6 s on 4 vCPUs (AMD EPYC).", "Our DFT code, HSE06 single point with band energies (12 atoms, 60 k-points, bands at 2 k-points): 35 s on 16 vCPUs (AMD EPYC).", "Our DFT code, r²SCAN single point with band energies (12 atoms, 192 k-points, bands at 4 k-points): 11 s on 4 vCPUs (AMD EPYC).", "Our DFT code, r²SCAN DFPT Γ-point phonons, permittivity and Born charges with their ground state (12 atoms, 84 k-points, further k-points of its own for the field's response): 22 s on 16 vCPUs (AMD EPYC).", "pydefect, finite-size charge corrections, 9 runs: 2 s each on 4 vCPUs, summing to 18 s.", "Its runs, timed or not, include those on the perfect crystal, and the semilocal search for the defect's structures."]}}